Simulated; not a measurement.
{"formula": "Tl2PuI4Br2", "space_group": "P-1", "property": "magnetic ordering temperature, exchange couplings and magnons", "method": {"name": "r²SCAN+U (U = 1 eV on Pu) fit to collinear orders' energies, with a classical Monte Carlo", "program": "The DFT code and UppASD 6.0.2", "known_error": "Our tests had too few crystals with such spins to give its error."}, "notes": ["The couplings are from the energies of collinear orders, with the relaxed crystal held. 15 runs were made, in cells of up to 36 atoms. The k-meshes have 12 to 30 points.", "The Curie–Weiss temperature is much rougher than an ordering temperature, and can have the wrong sign where couplings compete.", "With the same couplings, quantum spins S would have mean-field and Curie–Weiss temperatures (S + 1)/S times as large as these classical ones.", "With a U the couplings and magnons may still be too strong. Classical spins order too low, which can hide that in the temperature.", "The remaining notes are on the crystal's structure and ground state.", "An order of f orbitals can distort a crystal far more here than it really does.", "r²SCAN+U can choose the wrong magnetic order, or give one to a crystal that really has none."], "caution": "Some of these results are doubtful; see the notes after them.", "structure": {"cell": {"a": 7.767, "b": 8.122, "c": 8.135, "alpha": 95.35, "beta": 117.74, "gamma": 115.8}, "sites": [["Tl", "2i", 0.4246, 0.6982, 0.3001], ["Pu", "1a", 0, 0, 0], ["I", "2i", 0.097, 0.3176, 0.8291], ["I", "2i", 0.4931, 0.8498, 0.7617], ["Br", "2i", 0.1067, 0.2732, 0.3194]], "relaxed_in": "r²SCAN+U (U = 1 eV on Pu)", "starting_structure": "a calculated one from the Alexandria database"}, "values": {"neel_temperature_K": null}, "ground_state": {"method": "r²SCAN+U", "program": "dft", "energy_above_hull_meV_per_atom": 50, "magnetic_order": "antiferromagnetic"}, "notes_on_the_results": {"notes": ["Because of the f moments of Pu, none of the figures below is given as a value.", "They are fitted to E = −Σ J e·e over pairs of unit vectors, so a positive J favours parallel spins. There are 6 couplings, out to 8.4 Å, which take in those of longer bonds. The fit misses the energies by 0.00 meV per spin, where those energies span 1.6 meV per spin. The spins are Pu 4.0 μB, by the orders' net moments. Spin–orbit coupling is left out, and the functional describes the f moments of Pu badly, so what follows may be far from the truth.", "The chief couplings in meV, each with the first atom's number of such neighbours and how their spins lie: Pu–Pu −0.25 (2 at 7.77 Å, opposed), −0.34 (2 at 8.14 Å, opposed), −0.12 (2 at 8.14 Å, opposed), +0.08 (2 at 8.14 Å, opposed), −0.14 (2 at 8.23 Å, parallel), +0.21 (2 at 8.45 Å, parallel).", "All of one atom's couplings add up to: Pu +1.41 meV. In such a sum each counts as positive where it favours this order. In the model, parallel spins lie 1.3 meV per spin above this order, with the structure held.", "Cooled in UppASD, the model ends in a spiral or canted state, under 0.01 meV per spin below this order. That gain is only 0.6% of the cooled state's energy. In that state the Pu–Pu pairs at 8.14 Å that are opposed in this order have a mean cosine of −0.91, and the Pu–Pu pairs at 8.23 Å that are parallel in this order have a mean cosine of +0.77. That is so near to this order that it counts as the same.", "In a classical Monte Carlo (UppASD) it orders at 3.1 K, against 5.5 K in mean field. The order's stiffness depends on distant couplings, which stand in for all longer ones, so the Monte Carlo's figure is rough. The Curie–Weiss temperature is −4.3 K for these classical spins.", "Since this order isn't stable in the model, it has no magnons.", "The remaining notes are on the crystal's structure and ground state.", "The crystal's relaxation began in space group C2/m with 9 atoms in the primitive cell, and didn't keep that symmetry.", "The ground state's moments on plutonium are the spins alone, without the orbital moments that spin–orbit coupling brings. The real moments on plutonium, and their order, may be quite different, or they may vanish.", "The spins lie 7.8 Å or more apart and hardly couple, so they would be paramagnetic at all but the lowest temperatures."]}, "run_times": {"this_property": ["r²SCAN+U single point, 15 runs (spin-polarised): from 62 s (18 atoms, 30 k-points) to 7.6 min (36 atoms, 18 k-points) on 16 vCPUs (Intel Xeon), summing to 54 min.", "UppASD, classical Heisenberg Monte Carlo temperature scan with the model's ground state (2 spins and 12 couplings per cell, supercells of some thousands of spins): 85 s on 16 vCPUs (AMD EPYC).", "Together these used 15 vCPU-hours."]}}